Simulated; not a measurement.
{"material": "Si₀.₃₁₂₅Ge₀.₆₈₇₅/Si on Si₀.₉₃₇₅Ge₀.₀₆₂₅(110)", "family": "junctions of silicon, germanium and tin", "design": {"substrate": "Si0.9375Ge0.0625", "face": "110", "first": "Si0.3125Ge0.6875", "second": "Si"}, "junction": "Si₀.₃₁₂₅Ge₀.₆₈₇₅/Si on Si₀.₉₃₇₅Ge₀.₀₆₂₅(110)", "substrate": "Si0.9375Ge0.0625", "face": "110", "method": "VASP. Each layer is strained to the substrate's lattice and relaxed in r²SCAN+rVV10. Its band edges are HSE06's, plus the shift that spin–orbit coupling gives the valence edge in r²SCAN. A superlattice of the two, relaxed in r²SCAN, lines them up. An alloy's conduction edge is the centre of its lowest unfolded valley. Its valence edge comes from the centre of its cell's three top levels, split again by the standard three-band formula, with its parents' calculated splitting under this strain and the cell's own strength of spin–orbit coupling.", "check_against_measurements": {"summary": "Against 19 measured junctions on (001), the barrier for holes missed by 0.10 eV on average, which passed narrowly. Most were measured by only one laboratory each, 17 have pure silicon as one side, and only three differ in tin, by up to 10%. The four barriers for electrons all join silicon to alloys with at most 35% germanium, so those in germanium-rich or tin alloys are unchecked, as are junctions of germanium with its tin alloys, the (110) face and the gaps.", "properties": {"barrier for holes": {"bar": "met", "least_change_taken_as_resolved": "0.2 eV"}, "barrier for electrons": {"bar": "missed, with only four measured junctions against the six needed, though those were 0.05 eV off on average", "least_change_taken_as_resolved": "0.2 eV"}}}, "limits": "The atoms are at rest and the interfaces abrupt. Each layer is taken as coherent and uniform, whether or not it could be grown so. This method's gaps are mostly too small, by up to about 0.3 eV in cubic III–V compounds, 0.5 in cubic II–VI ones and 0.9 in ZnO, so it can close a narrow gap that is really open. Against the centre of the top levels in cells of 256 atoms, in r²SCAN without spin–orbit coupling, an alloy's valence edge was mostly within 0.04 eV, but up to 0.12 too low in alloys of very unlike anions, whose highest, partly localised level lay up to 0.18 above it. The small cell also mixes the valleys, so the conduction edge can lie 0.3 eV above the cell's lowest level, and is then uncertain by about 0.1.", "definition": "A barrier is the step in energy that a carrier meets in passing from the first layer into the second, as the mean of the superlattice's two interfaces. For electrons it is the second layer's conduction edge less the first's, and for holes the first layer's valence edge less the second's.", "barriers_eV": {"HSE06": {"electrons": -0.162, "holes": 0.669}, "HSE06 with spin–orbit coupling": {"electrons": -0.162, "holes": 0.716}}, "alignment_as_calculated": "of type II, with electrons in the second layer and holes in the first, whose edges lie 0.39 eV apart, though its smaller barrier is near enough to zero for the method's error to change the type", "first_layer": {"material": "Si0.3125Ge0.6875", "cell": "one special quasirandom structure of 32 atoms", "unstrained_a_by_Vegards_law_A": 5.582, "mean_strain_in_plane_percent": -2.45, "strain_along_growth_axis_percent": 1.03, "mean_tensile_stress_in_plane_GPa": -4.8, "mean_bond_lengths_A": {"Ge–Ge": 2.411, "Si–Ge": 2.37, "Si–Si": 2.34}, "band_gap_eV": {"HSE06": 0.608, "HSE06 with spin–orbit coupling": 0.553}, "HSE06_valleys_above_conduction_edge_eV": {"X": [0.4, 0.41, 0.0], "Δ": [0.3, 0.3, 0.01], "L": [0.81, 0.83, 0.38, 0.38], "Γ": [1.41]}, "splitting_of_top_two_valence_bands_from_its_parents_under_this_strain_eV": 0.121, "small_cells_own_highest_level_above_the_valence_edge_eV": -0.007, "structure_before_relaxing": {"cell_A": [[7.7, 0.0, 0.0], [0.0, 10.89, 0.0], [0.0, 0.0, 8.013]], "symbols": ["Si", "Si", "Ge", "Ge", "Ge", "Ge", "Ge", "Si", "Si", "Ge", "Si", "Si", "Ge", "Ge", "Ge", "Ge", "Si", "Ge", "Ge", "Ge", "Ge", "Ge", "Ge", "Ge", "Ge", "Ge", "Si", "Ge", "Ge", "Ge", "Si", "Si"], "positions_A": [[0.0, 0.0, 1.002], [0.0, 1.361, 3.005], [1.925, 2.722, 3.005], [1.925, 4.084, 1.002], [0.0, 0.0, 5.008], [0.0, 1.361, 7.011], [1.925, 2.722, 7.011], [1.925, 4.084, 5.008], [0.0, 5.445, 1.002], [0.0, 6.806, 3.005], [1.925, 8.168, 3.005], [1.925, 9.529, 1.002], [0.0, 5.445, 5.008], [0.0, 6.806, 7.011], [1.925, 8.168, 7.011], [1.925, 9.529, 5.008], [3.85, 0.0, 1.002], [3.85, 1.361, 3.005], [5.775, 2.722, 3.005], [5.775, 4.084, 1.002], [3.85, 0.0, 5.008], [3.85, 1.361, 7.011], [5.775, 2.722, 7.011], [5.775, 4.084, 5.008], [3.85, 5.445, 1.002], [3.85, 6.806, 3.005], [5.775, 8.168, 3.005], [5.775, 9.529, 1.002], [3.85, 5.445, 5.008], [3.85, 6.806, 7.011], [5.775, 8.168, 7.011], [5.775, 9.529, 5.008]]}, "structure_after_relaxing": {"cell_A": [[7.7, 0.0, 0.0], [0.0, 10.89, 0.0], [0.0, 0.0, 7.975]], "symbols": ["Si", "Si", "Ge", "Ge", "Ge", "Ge", "Ge", "Si", "Si", "Ge", "Si", "Si", "Ge", "Ge", "Ge", "Ge", "Si", "Ge", "Ge", "Ge", "Ge", "Ge", "Ge", "Ge", "Ge", "Ge", "Si", "Ge", "Ge", "Ge", "Si", "Si"], "positions_A": [[0.022, 0.0, 1.027], [0.002, 1.319, 2.967], [1.897, 2.726, 3.009], [1.897, 4.098, 1.0], [-0.029, -0.0, 4.952], [0.006, 1.306, 7.002], [1.921, 2.747, 6.958], [1.92, 4.066, 4.98], [-0.006, 5.481, 1.001], [0.002, 6.826, 2.963], [1.921, 8.204, 2.957], [1.921, 9.543, 1.03], [0.026, 5.462, 4.98], [-0.022, 6.802, 7.005], [1.916, 8.217, 7.017], [1.916, 9.492, 4.955], [3.827, -0.02, 1.003], [3.849, 1.32, 2.965], [5.804, 2.703, 2.976], [5.805, 4.091, 1.003], [3.88, -0.027, 4.982], [3.843, 1.312, 7.006], [5.779, 2.722, 6.992], [5.779, 4.059, 4.977], [3.858, 5.479, 1.003], [3.848, 6.848, 2.991], [5.78, 8.201, 3.009], [5.779, 9.519, 1.002], [3.823, 5.455, 4.977], [3.872, 6.829, 6.976], [5.786, 8.206, 6.961], [5.786, 9.474, 4.981]]}}, "second_layer": {"material": "Si", "cell": "four atoms", "unstrained_a_by_Vegards_law_A": 5.432, "mean_strain_in_plane_percent": 0.24, "strain_along_growth_axis_percent": -0.15, "mean_tensile_stress_in_plane_GPa": 0.6, "mean_bond_lengths_A": {"Si–Si": 2.355}, "band_gap_eV": {"HSE06": 1.115, "HSE06 with spin–orbit coupling": 1.107}, "HSE06_valleys_above_conduction_edge_eV": {"Δ": [0.0, 0.0, 0.02], "X": [0.15, 0.15, 0.14], "L": [1.06, 1.06, 1.1, 1.1], "Γ": [2.15]}, "r2SCAN_splitting_of_top_two_valence_bands_eV": 0.027, "structure_before_relaxing": {"cell_A": [[3.85, 0.0, 0.0], [0.0, 5.445, 0.0], [0.0, 0.0, 3.836]], "symbols": ["Si", "Si", "Si", "Si"], "positions_A": [[0.0, 0.0, 0.959], [0.0, 1.361, 2.877], [1.925, 2.722, 2.877], [1.925, 4.084, 0.959]]}, "structure_after_relaxing": {"cell_A": [[3.85, 0.0, 0.0], [0.0, 5.445, 0.0], [0.0, 0.0, 3.835]], "symbols": ["Si", "Si", "Si", "Si"], "positions_A": [[-0.0, -0.001, 0.959], [0.0, 1.363, 2.876], [1.925, 2.721, 2.876], [1.925, 4.085, 0.959]]}}, "superlattice_before_relaxing": {"cell_A": [[7.7, 0.0, 0.0], [0.0, 10.89, 0.0], [0.0, 0.0, 31.291]], "symbols": ["Si", "Si", "Ge", "Ge", "Ge", "Ge", "Ge", "Si", "Si", "Ge", "Si", "Si", "Ge", "Ge", "Ge", "Ge", "Si", "Ge", "Ge", "Ge", "Ge", "Ge", "Ge", "Ge", "Ge", "Ge", "Si", "Ge", "Ge", "Ge", "Si", "Si", "Si", "Si", "Ge", "Ge", "Ge", "Ge", "Ge", "Si", "Si", "Ge", "Si", "Si", "Ge", "Ge", "Ge", "Ge", "Si", "Ge", "Ge", "Ge", "Ge", "Ge", "Ge", "Ge", "Ge", "Ge", "Si", "Ge", "Ge", "Ge", "Si", "Si", "Si", "Si", "Si", "Si", "Si", "Si", "Si", "Si", "Si", "Si", "Si", "Si", "Si", "Si", "Si", "Si", "Si", "Si", "Si", "Si", "Si", "Si", "Si", "Si", "Si", "Si", "Si", "Si", "Si", "Si", "Si", "Si", "Si", "Si", "Si", "Si", "Si", "Si", "Si", "Si", "Si", "Si", "Si", "Si", "Si", "Si", "Si", "Si", "Si", "Si", "Si", "Si", "Si", "Si", "Si", "Si", "Si", "Si", "Si", "Si", "Si", "Si", "Si", "Si"], "positions_A": [[0.022, 0.0, 1.027], [0.002, 1.319, 2.967], [1.897, 2.726, 3.009], [1.897, 4.098, 1.0], [7.671, 10.89, 4.952], [0.006, 1.306, 7.002], [1.921, 2.747, 6.958], [1.92, 4.066, 4.98], [7.694, 5.481, 1.001], [0.002, 6.826, 2.963], [1.921, 8.204, 2.957], [1.921, 9.543, 1.03], [0.026, 5.462, 4.98], [7.679, 6.802, 7.005], [1.916, 8.217, 7.017], [1.916, 9.492, 4.955], [3.827, 10.87, 1.003], [3.849, 1.32, 2.965], [5.804, 2.703, 2.976], [5.805, 4.091, 1.003], [3.88, 10.863, 4.982], [3.843, 1.312, 7.006], [5.779, 2.722, 6.992], [5.779, 4.059, 4.977], [3.858, 5.479, 1.003], [3.848, 6.848, 2.991], [5.78, 8.201, 3.009], [5.779, 9.519, 1.002], [3.823, 5.455, 4.977], [3.872, 6.829, 6.976], [5.786, 8.206, 6.961], [5.786, 9.474, 4.981], [0.022, 0.0, 9.002], [0.002, 1.319, 10.943], [1.897, 2.726, 10.985], [1.897, 4.098, 8.975], [7.671, 10.89, 12.928], [0.006, 1.306, 14.977], [1.921, 2.747, 14.933], [1.92, 4.066, 12.955], [7.694, 5.481, 8.976], [0.002, 6.826, 10.938], [1.921, 8.204, 10.932], [1.921, 9.543, 9.005], [0.026, 5.462, 12.955], [7.679, 6.802, 14.98], [1.916, 8.217, 14.993], [1.916, 9.492, 12.93], [3.827, 10.87, 8.978], [3.849, 1.32, 10.94], [5.804, 2.703, 10.951], [5.805, 4.091, 8.979], [3.88, 10.863, 12.957], [3.843, 1.312, 14.982], [5.779, 2.722, 14.967], [5.779, 4.059, 12.952], [3.858, 5.479, 8.978], [3.848, 6.848, 10.966], [5.78, 8.201, 10.984], [5.779, 9.519, 8.977], [3.823, 5.455, 12.952], [3.872, 6.829, 14.951], [5.786, 8.206, 14.936], [5.786, 9.474, 12.956], [0.0, 10.889, 16.909], [0.0, 1.363, 18.827], [1.925, 2.721, 18.827], [1.925, 4.085, 16.909], [0.0, 10.889, 20.744], [0.0, 1.363, 22.662], [1.925, 2.721, 22.662], [1.925, 4.085, 20.744], [0.0, 10.889, 24.58], [0.0, 1.363, 26.497], [1.925, 2.721, 26.497], [1.925, 4.085, 24.58], [0.0, 10.889, 28.415], [0.0, 1.363, 30.332], [1.925, 2.721, 30.332], [1.925, 4.085, 28.415], [0.0, 5.444, 16.909], [0.0, 6.808, 18.827], [1.925, 8.166, 18.827], [1.925, 9.53, 16.909], [0.0, 5.444, 20.744], [0.0, 6.808, 22.662], [1.925, 8.166, 22.662], [1.925, 9.53, 20.744], [0.0, 5.444, 24.58], [0.0, 6.808, 26.497], [1.925, 8.166, 26.497], [1.925, 9.53, 24.58], [0.0, 5.444, 28.415], [0.0, 6.808, 30.332], [1.925, 8.166, 30.332], [1.925, 9.53, 28.415], [3.85, 10.889, 16.909], [3.85, 1.363, 18.827], [5.775, 2.721, 18.827], [5.775, 4.085, 16.909], [3.85, 10.889, 20.744], [3.85, 1.363, 22.662], [5.775, 2.721, 22.662], [5.775, 4.085, 20.744], [3.85, 10.889, 24.58], [3.85, 1.363, 26.497], [5.775, 2.721, 26.497], [5.775, 4.085, 24.58], [3.85, 10.889, 28.415], [3.85, 1.363, 30.332], [5.775, 2.721, 30.332], [5.775, 4.085, 28.415], [3.85, 5.444, 16.909], [3.85, 6.808, 18.827], [5.775, 8.166, 18.827], [5.775, 9.53, 16.909], [3.85, 5.444, 20.744], [3.85, 6.808, 22.662], [5.775, 8.166, 22.662], [5.775, 9.53, 20.744], [3.85, 5.444, 24.58], [3.85, 6.808, 26.497], [5.775, 8.166, 26.497], [5.775, 9.53, 24.58], [3.85, 5.444, 28.415], [3.85, 6.808, 30.332], [5.775, 8.166, 30.332], [5.775, 9.53, 28.415]]}, "superlattice_after_relaxing": {"cell_A": [[7.7, 0.0, 0.0], [0.0, 10.89, 0.0], [0.0, 0.0, 31.291]], "symbols": ["Si", "Si", "Ge", "Ge", "Ge", "Ge", "Ge", "Si", "Si", "Ge", "Si", "Si", "Ge", "Ge", "Ge", "Ge", "Si", "Ge", "Ge", "Ge", "Ge", "Ge", "Ge", "Ge", "Ge", "Ge", "Si", "Ge", "Ge", "Ge", "Si", "Si", "Si", "Si", "Ge", "Ge", "Ge", "Ge", "Ge", "Si", "Si", "Ge", "Si", "Si", "Ge", "Ge", "Ge", "Ge", "Si", "Ge", "Ge", "Ge", "Ge", "Ge", "Ge", "Ge", "Ge", "Ge", "Si", "Ge", "Ge", "Ge", "Si", "Si", "Si", "Si", "Si", "Si", "Si", "Si", "Si", "Si", "Si", "Si", "Si", "Si", "Si", "Si", "Si", "Si", "Si", "Si", "Si", "Si", "Si", "Si", "Si", "Si", "Si", "Si", "Si", "Si", "Si", "Si", "Si", "Si", "Si", "Si", "Si", "Si", "Si", "Si", "Si", "Si", "Si", "Si", "Si", "Si", "Si", "Si", "Si", "Si", "Si", "Si", "Si", "Si", "Si", "Si", "Si", "Si", "Si", "Si", "Si", "Si", "Si", "Si", "Si", "Si"], "positions_A": [[0.026, 0.019, 0.996], [0.003, 1.318, 2.952], [1.895, 2.732, 3.004], [1.894, 4.077, 0.975], [7.669, 10.891, 4.939], [0.006, 1.307, 6.99], [1.92, 2.751, 6.951], [1.919, 4.07, 4.973], [7.699, 5.489, 0.959], [0.002, 6.822, 2.938], [1.921, 8.209, 2.931], [1.921, 9.53, 0.986], [0.026, 5.467, 4.964], [7.678, 6.803, 6.994], [1.916, 8.219, 7.002], [1.916, 9.492, 4.935], [3.823, 10.888, 0.965], [3.847, 1.321, 2.945], [5.805, 2.711, 2.946], [5.807, 4.08, 0.949], [3.881, 10.866, 4.965], [3.843, 1.315, 6.994], [5.779, 2.726, 6.98], [5.779, 4.06, 4.957], [3.852, 5.481, 0.96], [3.847, 6.842, 2.964], [5.779, 8.203, 3.006], [5.779, 9.53, 1.01], [3.823, 5.459, 4.96], [3.873, 6.829, 6.966], [5.785, 8.208, 6.958], [5.786, 9.472, 4.978], [0.022, 0.003, 8.991], [0.002, 1.315, 10.935], [1.894, 2.727, 10.985], [1.896, 4.099, 8.972], [7.669, 10.895, 12.926], [0.002, 1.326, 14.969], [1.925, 2.77, 14.952], [1.919, 4.069, 12.956], [7.694, 5.484, 8.968], [0.002, 6.83, 10.931], [1.92, 8.211, 10.922], [1.921, 9.546, 8.992], [0.025, 5.468, 12.95], [7.673, 6.791, 14.989], [1.923, 8.197, 14.983], [1.917, 9.489, 12.927], [3.827, 10.874, 8.968], [3.848, 1.32, 10.933], [5.806, 2.702, 10.95], [5.806, 4.091, 8.974], [3.881, 10.867, 12.953], [3.849, 1.324, 14.976], [5.775, 2.756, 14.995], [5.78, 4.061, 12.953], [3.858, 5.481, 8.975], [3.847, 6.852, 10.966], [5.78, 8.205, 10.979], [5.778, 9.522, 8.972], [3.824, 5.457, 12.953], [3.878, 6.791, 14.986], [5.778, 8.207, 14.942], [5.785, 9.47, 12.955], [-0.003, 10.87, 16.939], [-0.001, 1.362, 18.839], [1.926, 2.716, 18.832], [1.927, 4.104, 16.934], [0.001, 10.887, 20.755], [0.0, 1.36, 22.674], [1.925, 2.718, 22.669], [1.925, 4.081, 20.751], [0.0, 10.887, 24.592], [-0.0, 1.366, 26.506], [1.926, 2.721, 26.499], [1.925, 4.084, 24.583], [0.001, 10.883, 28.417], [0.004, 1.345, 30.34], [1.92, 2.7, 30.316], [1.926, 4.083, 28.417], [-0.005, 5.434, 16.953], [-0.0, 6.811, 18.85], [1.925, 8.161, 18.848], [1.926, 9.544, 16.95], [0.0, 5.44, 20.76], [0.0, 6.807, 22.673], [1.925, 8.165, 22.675], [1.925, 9.53, 20.76], [-0.0, 5.442, 24.588], [-0.0, 6.803, 26.506], [1.925, 8.159, 26.508], [1.925, 9.527, 24.593], [0.001, 5.437, 28.422], [0.004, 6.82, 30.326], [1.919, 8.184, 30.341], [1.924, 9.533, 28.418], [3.853, 10.871, 16.946], [3.852, 1.362, 18.844], [5.775, 2.713, 18.854], [5.774, 4.097, 16.963], [3.85, 10.886, 20.758], [3.85, 1.36, 22.675], [5.776, 2.717, 22.675], [5.776, 4.084, 20.763], [3.85, 10.885, 24.591], [3.851, 1.363, 26.505], [5.775, 2.722, 26.5], [5.775, 4.085, 24.585], [3.85, 10.885, 28.419], [3.846, 1.353, 30.338], [5.78, 2.689, 30.309], [5.775, 4.082, 28.417], [3.856, 5.439, 16.952], [3.851, 6.812, 18.851], [5.776, 8.163, 18.826], [5.775, 9.521, 16.9], [3.85, 5.44, 20.759], [3.85, 6.808, 22.671], [5.776, 8.166, 22.664], [5.776, 9.531, 20.744], [3.851, 5.442, 24.583], [3.851, 6.803, 26.499], [5.775, 8.161, 26.504], [5.776, 9.527, 24.586], [3.849, 5.441, 28.416], [3.846, 6.842, 30.303], [5.781, 8.165, 30.327], [5.777, 9.533, 28.418]]}, "run_times": ["r²SCAN+rVV10 relaxation of a strained layer in VASP, 2 runs (4 to 32 atoms): 43 to 1,335 s each on 16 vCPUs (AMD EPYC).", "r²SCAN and HSE06 levels of a strained layer in VASP, 2 runs (4 to 32 atoms): 30 to 1,813 s each on 16 vCPUs (AMD EPYC).", "r²SCAN levels of a strained layer, without and with spin–orbit coupling, in VASP, 2 runs (4 to 32 atoms): 29 to 814 s each on 16 vCPUs (AMD EPYC).", "r²SCAN relaxation of the superlattice in VASP (128 atoms): 1,397 s on 60 vCPUs (AMD EPYC)."]}